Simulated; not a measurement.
{"series": "Wet etching of SiF₃–Si(GeH₃)₃, with 3 further water molecules", "what_changes": "the etchant", "about": "These values are gathered from the members' own records, and the series may have further members that aren't given here. A pair of members is compared in the methods that have both. The methods disagree on it if two put it in opposite orders, each by more than any stated margin, and it's otherwise too close to tell if one is within that margin. Signs are counted likewise. A percentage is null where the mean size is within the margin. Agreement between methods doesn't show that they're right.", "quantities": [{"quantity": "the free-energy barrier at 25 °C, in kJ/mol, as the largest rise from the separate reactants, their complex or an intermediate", "methods_and_checks": ["Each cluster is a free molecule, whose name gives the bond that breaks after a dash, or as atoms 1 and 2 of its SMILES, and one step's rate isn't a film's etch rate. The functionals' values are def2-TZVPD single points by PySCF 2.15.1, in SMD water unless another continuum is named, on B3LYP-D4's structures, which a learned potential proposed, and with B3LYP-D4's vibrations. Any CCSD(T) is Psi4 1.11's DLPNO, with MP2's correction to the basis limit and ωB97M-V's solvation. The separate reactants are the cluster alone, and the etchant with its waters, each at 1 mol/L but for water, which is pure. Every method's barrier is along the path whose top is the lowest found by ωB97M-V, though it may start from a minimum beside that path, and every method's highest free energy is on that same path, which needn't be the lowest by the other methods. These calculations missed their check against measurements. ωB97M-V's barriers are 13 kJ/mol (17%) off on average for molecules in water, and order 49 of 53 clearly different pairs rightly, but its differences are about as far off as the measured ones are large. Against films' etch rates it's 27 kJ/mol (30%) off for Si, Ge and their compounds, and 44 (54%) too low for metals' oxides. It orders only 24 of 35 clear pairs of films rightly, and wrongly makes nitride faster than silica in dilute HF, and Ge slower than Si in H₂O₂.", {"for": ["OH⁻"], "about": "Water's own path also runs in such a bath, so a barrier above water's doesn't mean that this etchant slows the step."}, {"for": ["H₂O₂, as an oxidant", "HO₂⁻, as an oxidant", "peracetic acid, as an oxidant"], "about": "In our oxidations by peroxides, ωB97M-V is on average 14 kJ/mol (about 12% of the barrier) above CCSD(T) at 100 highest saddles whose O–O is over 1.7 Å, by up to 49, but on average level with it at 292 shorter ones. So a barrier with a long O–O is probably too high, and its choice between two mechanisms with unlike O–O lengths is unreliable."}, {"for": ["H₂O₂, as an oxidant", "HO₂⁻, as an oxidant", "peracetic acid, as an oxidant"], "about": "The products' complex is the lowest oxidised form that was found, which may lie further steps beyond the last saddle."}], "members": [{"member": "water", "note": "Associative.", "ωB97M-V": 78.0, "PBE0-D3(BJ)": 77.9, "r²SCAN-D4": 69.7, "LC-ωPBE-D3(BJ)": 95.8, "ωB97M-V in C-PCM": 92.5}, {"member": "OH⁻", "note": "Associative.", "ωB97M-V": 49.0, "ωB97M-V in C-PCM": 49.7}, {"member": "H₂O₂, as an oxidant", "note": "Oxidation in several steps.", "ωB97M-V": 67.7, "PBE0-D3(BJ)": 50.5, "r²SCAN-D4": 33.2, "LC-ωPBE-D3(BJ)": 87.7}, {"member": "HO₂⁻, as an oxidant", "note": "Oxidation in several steps. Its record lists a doubt.", "ωB97M-V": 41.0, "PBE0-D3(BJ)": 44.7, "r²SCAN-D4": 39.1, "LC-ωPBE-D3(BJ)": 57.3, "ωB97M-V in C-PCM": 42.5}, {"member": "peracetic acid, as an oxidant", "note": "Oxidation in several steps.", "ωB97M-V": 48.1, "PBE0-D3(BJ)": 41.8, "r²SCAN-D4": 33.2, "LC-ωPBE-D3(BJ)": 63.8, "ωB97M-V in C-PCM": 53.8}]}, {"quantity": "the path's highest free energy above the separate reactants at 25 °C, in kJ/mol", "methods_and_checks": ["Each cluster is a free molecule, whose name gives the bond that breaks after a dash, or as atoms 1 and 2 of its SMILES, and one step's rate isn't a film's etch rate. The functionals' values are def2-TZVPD single points by PySCF 2.15.1, in SMD water unless another continuum is named, on B3LYP-D4's structures, which a learned potential proposed, and with B3LYP-D4's vibrations. Any CCSD(T) is Psi4 1.11's DLPNO, with MP2's correction to the basis limit and ωB97M-V's solvation. The separate reactants are the cluster alone, and the etchant with its waters, each at 1 mol/L but for water, which is pure. Every method's barrier is along the path whose top is the lowest found by ωB97M-V, though it may start from a minimum beside that path, and every method's highest free energy is on that same path, which needn't be the lowest by the other methods. These calculations missed their check against measurements. ωB97M-V's barriers are 13 kJ/mol (17%) off on average for molecules in water, and order 49 of 53 clearly different pairs rightly, but its differences are about as far off as the measured ones are large. Against films' etch rates it's 27 kJ/mol (30%) off for Si, Ge and their compounds, and 44 (54%) too low for metals' oxides. It orders only 24 of 35 clear pairs of films rightly, and wrongly makes nitride faster than silica in dilute HF, and Ge slower than Si in H₂O₂.", {"for": ["OH⁻"], "about": "Water's own path also runs in such a bath, so a barrier above water's doesn't mean that this etchant slows the step."}, {"for": ["H₂O₂, as an oxidant", "HO₂⁻, as an oxidant", "peracetic acid, as an oxidant"], "about": "In our oxidations by peroxides, ωB97M-V is on average 14 kJ/mol (about 12% of the barrier) above CCSD(T) at 100 highest saddles whose O–O is over 1.7 Å, by up to 49, but on average level with it at 292 shorter ones. So a barrier with a long O–O is probably too high, and its choice between two mechanisms with unlike O–O lengths is unreliable."}, {"for": ["H₂O₂, as an oxidant", "HO₂⁻, as an oxidant", "peracetic acid, as an oxidant"], "about": "The products' complex is the lowest oxidised form that was found, which may lie further steps beyond the last saddle."}], "members": [{"member": "water", "ωB97M-V": 78.0, "PBE0-D3(BJ)": 77.9, "r²SCAN-D4": 69.7, "LC-ωPBE-D3(BJ)": 95.8, "ωB97M-V in C-PCM": 92.5}, {"member": "OH⁻", "ωB97M-V": 40.6, "PBE0-D3(BJ)": 44.0, "r²SCAN-D4": 34.3, "LC-ωPBE-D3(BJ)": 44.7, "ωB97M-V in C-PCM": 39.7}, {"member": "H₂O₂, as an oxidant", "ωB97M-V": 67.7, "PBE0-D3(BJ)": 50.5, "r²SCAN-D4": 33.2, "LC-ωPBE-D3(BJ)": 87.7}, {"member": "HO₂⁻, as an oxidant", "ωB97M-V": 41.0, "PBE0-D3(BJ)": 44.7, "r²SCAN-D4": 39.1, "LC-ωPBE-D3(BJ)": 46.3, "ωB97M-V in C-PCM": 42.5}, {"member": "peracetic acid, as an oxidant", "ωB97M-V": 48.1, "PBE0-D3(BJ)": 41.8, "r²SCAN-D4": 33.2, "LC-ωPBE-D3(BJ)": 63.8, "ωB97M-V in C-PCM": 53.8}]}, {"quantity": "the free energy of the whole reaction with the neutral reagent, between separate molecules with no explicit water at 25 °C, in kJ/mol", "methods_and_checks": ["Each cluster is a free molecule, whose name gives the bond that breaks after a dash, or as atoms 1 and 2 of its SMILES, and one step's rate isn't a film's etch rate. The functionals' values are def2-TZVPD single points by PySCF 2.15.1, in SMD water unless another continuum is named, on B3LYP-D4's structures, which a learned potential proposed, and with B3LYP-D4's vibrations. Any CCSD(T) is Psi4 1.11's DLPNO, with MP2's correction to the basis limit and ωB97M-V's solvation. The separate reactants are the cluster alone, and the etchant with its waters, each at 1 mol/L but for water, which is pure.", "Against eight measured equilibria, ωB97M-V's net reactions are 28 kJ/mol (109%) too favourable for the four in which HF replaces a borate's OH, and 6 (47%) off on average for the rest."], "members": [{"member": "water", "ωB97M-V": -102.2, "PBE0-D3(BJ)": -85.0, "r²SCAN-D4": -101.0, "LC-ωPBE-D3(BJ)": -88.1, "CCSD(T)": -103.8, "ωB97M-V in C-PCM": -112.1}, {"member": "H₂O₂, as an oxidant", "ωB97M-V": -499.3, "PBE0-D3(BJ)": -476.2, "r²SCAN-D4": -491.7, "LC-ωPBE-D3(BJ)": -489.6, "CCSD(T)": -513.3, "ωB97M-V in C-PCM": -504.1}, {"member": "peracetic acid, as an oxidant", "ωB97M-V": -502.7, "PBE0-D3(BJ)": -477.2, "r²SCAN-D4": -485.6, "LC-ωPBE-D3(BJ)": -494.0, "CCSD(T)": -513.9, "ωB97M-V in C-PCM": -505.5}], "agreement": {"margin": 4.0, "all methods": {"on_each_member's_sign": {"agree": 3, "disagree": 0}, "on_each_pair's_order": {"agree": 2, "disagree": 1}}, "PBE0-D3(BJ) against ωB97M-V": {"on_each_member's_sign": {"agree": 3, "disagree": 0}, "on_each_pair's_order": {"agree": 2, "disagree": 0, "too_close_to_tell": 1}, "mean_difference": 21.9, "mean_absolute_difference_as_percent_of_the_mean_size": 6.0, "mean_absolute_difference_in_changes_between_members_as_percent_of_their_mean_size": 2.1}, "r²SCAN-D4 against ωB97M-V": {"on_each_member's_sign": {"agree": 3, "disagree": 0}, "on_each_pair's_order": {"agree": 2, "disagree": 0, "too_close_to_tell": 1}, "mean_difference": 8.63, "mean_absolute_difference_as_percent_of_the_mean_size": 2.3, "mean_absolute_difference_in_changes_between_members_as_percent_of_their_mean_size": 4.0}, "LC-ωPBE-D3(BJ) against ωB97M-V": {"on_each_member's_sign": {"agree": 3, "disagree": 0}, "on_each_pair's_order": {"agree": 2, "disagree": 0, "too_close_to_tell": 1}, "mean_difference": 10.8, "mean_absolute_difference_as_percent_of_the_mean_size": 2.9, "mean_absolute_difference_in_changes_between_members_as_percent_of_their_mean_size": 1.3}, "CCSD(T) against ωB97M-V": {"on_each_member's_sign": {"agree": 3, "disagree": 0}, "on_each_pair's_order": {"agree": 2, "disagree": 0, "too_close_to_tell": 1}, "mean_difference": -8.93, "mean_absolute_difference_as_percent_of_the_mean_size": 2.4, "mean_absolute_difference_in_changes_between_members_as_percent_of_their_mean_size": 3.1}, "ωB97M-V in C-PCM against ωB97M-V": {"on_each_member's_sign": {"agree": 3, "disagree": 0}, "on_each_pair's_order": {"agree": 2, "disagree": 0, "too_close_to_tell": 1}, "mean_difference": -5.83, "mean_absolute_difference_as_percent_of_the_mean_size": 1.6, "mean_absolute_difference_in_changes_between_members_as_percent_of_their_mean_size": 1.8}}}]}